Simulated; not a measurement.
{"formula": "BaZnCm2S5", "space_group": "I4/mcm", "property": "band gap", "method": {"name": "HSE06, without phonons or spin–orbit coupling, but for the values that name the coupling", "program": "dft", "known_error": "We have no test on such magnets, and in our tests on four magnetic dioxides of actinides HSE06 missed the measured gap by 0.3 eV on average."}, "notes": ["That is with the moments along c, and is only an estimate, since a magnet's band edges may be other states in the two methods.", "Coordinates of k are in the reciprocal axes of the conventional cell.", "The remaining notes are on the crystal's structure and ground state.", "Nearly all the compounds of Cm from which the hull is built are copies of like elements' compounds, so a missing competing phase is likelier than usual.", "r²SCAN can choose the wrong magnetic order, or give one to a crystal that really has none."], "values": {"band_gap_eV": 2.3, "gap_type": "direct", "valence_top_at": "zone-boundary point k = (0, 0, 1)", "conduction_bottom_at": "zone-boundary point k = (0, 0, 1)", "least_direct_gap_eV": 2.3, "band_gap_with_spin_orbit_eV": 2.26}, "structure": {"cell": {"a": 7.805, "c": 13.593}, "sites": [["Ba", "4a", 0, 0, 0.25], ["Zn", "4b", 0, 0.5, 0.25], ["Cm", "8h", 0.1623, 0.6623, 0], ["S", "4c", 0, 0, 0], ["S", "16l", 0.1495, 0.6495, 0.3668]], "relaxed_in": "r²SCAN", "starting_structure": "a guess, made by putting other elements into another crystal's structure, with its cell estimated from like compounds, by learned potentials and a fit to DFT's volumes"}, "ground_state": {"method": "r²SCAN", "program": "dft", "energy_above_hull_meV_per_atom": 34, "band_gap_eV": 1.82, "band_gap_with_spin_orbit_eV": 1.78, "magnetic_order": "antiferromagnetic"}, "notes_on_the_results": {"notes": ["The gap with spin–orbit coupling is HSE06's, less the 0.04 eV that the coupling takes from the gap in r²SCAN on this structure."]}, "run_times": {"this_property": ["HSE06 single point with band energies (18 atoms, 16 k-points, bands at 1 k-point, spin-polarised): 2.7 min on 16 vCPUs (Intel Xeon).", "PBEsol+U single point (18 atoms, 2×2×2 k-mesh, spin-polarised): 27 s on 4 vCPUs (Intel Xeon).", "HSE06 single point (18 atoms, 16 k-points, spin-polarised): 3.0 min on 16 vCPUs (Intel Xeon).", "Together these used 94 vCPU-minutes."]}}